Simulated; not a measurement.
{"formula": "MgCo2Cl6", "space_group": "C2/m", "property": "orbital make-up of the electronic states", "method": {"name": "r²SCAN+U+rVV10 (U = 2.3 eV on Co), with Löwdin's projections of the states", "program": "our DFT code", "known_error": "In our tests on eleven compounds of Cr to Ni, VASP's U, which acts on other orbitals than our DFT code's, gave the d states 1 to 9 points more of the valence edge, in one made the lowest empty state another band's, and moved the d states' centre up by up to 0.4 eV and the anion's p down by up to 0.6 in the five where those were compared, while another choice of orbitals often changes a share by 10 to 60% of itself."}, "notes": ["Our DFT code projects the states on free atoms' orbitals, made orthogonal by Löwdin's method, and our own script averages over energy, so counts and shares are approximate.", "A shell's centre is the mean energy of the middle 80% of its filled states, over all its element's atoms, and its marks are the means around their 10% and 90% points. Its count includes its share of the bonds, so a formally empty shell has one too.", "Energies are from the valence-band top, and states are counted down to −12 eV, or −17 for Cl 3p. A shell may have gaps between its marks, so its centre is a mean and needn't be a level. Weight in a distant band can pull a mark far out, and the centre too.", "The U lowers the filled states of the shell that it acts on and raises the empty ones, so these figures depend on its size.", "The shares of the highest filled and the lowest empty state are means over any states that are degenerate with them. Those within 0.3 eV can differ, since a flatter band nearby can outweigh that state.", "The rest of the states lies in shells that aren't named, such as most elements' outer s, or in no orbital, as between the atoms. Most metals' empty p shells aren't projected on, so their neighbours' counts and shares take in part of that weight.", "The remaining notes are on the crystal's structure and ground state.", "In our tests on five chlorides and bromides, the gap in r²SCAN with a U was up to 1.5 eV too narrow.", "r²SCAN+U+rVV10 can choose the wrong magnetic order, or give one to a crystal that really has none."], "caution": "The crystal's structure or ground state is in some doubt; see the notes after the results.", "structure": {"cell": {"a": 11.869, "b": 3.711, "c": 9.749, "beta": 96.28}, "sites": [["Mg", "2a", 0, 0, 0], ["Co", "4i", 0.2897, 0, 0.2753], ["Cl", "4i", 0.0995, 0, 0.2317], ["Cl", "4i", 0.1503, 0, 0.602], ["Cl", "4i", 0.3713, 0, 0.0681]], "relaxed_in": "r²SCAN+U+rVV10 (U = 2.3 eV on Co)", "starting_structure": "a calculated one from the Alexandria database"}, "values": {"filled_shells": {"Co 3d": {"electrons_per_atom": 7.2, "centre_eV": -2.94, "lower_mark_eV": -4.8, "upper_mark_eV": -0.5}, "Cl 3p": {"electrons_per_atom": 5.6, "centre_eV": -2.06, "lower_mark_eV": -4.1, "upper_mark_eV": -0.5}}, "shares_within_0.3_eV_of_the_valence_band_top_percent": {"Cl 3p": 66, "Co 3d": 33, "the rest": 1}, "shares_within_0.3_eV_of_the_conduction_band_bottom_percent": {"Co 3d": 85, "Cl 3p": 9, "the rest": 5}, "shares_of_the_highest_filled_state_percent": {"Cl 3p": 74, "Co 3d": 25}, "shares_of_the_lowest_empty_state_percent": {"Co 3d": 84, "Cl 3p": 9, "the rest": 7}}, "ground_state": {"method": "r²SCAN+U+rVV10", "program": "our DFT code", "energy_above_hull_meV_per_atom": 77, "magnetic_order": "antiferromagnetic"}, "notes_on_the_results": {"notes": ["The remaining notes are on the crystal's structure and ground state.", "The electrons with a U may settle in several states, and this is the lowest that a search found in this cell."]}, "run_times": {"this_property": ["Our DFT code, r²SCAN+U+rVV10 single point with density of states (18 atoms, 60 k-points, 480-point k-mesh for the density of states, spin-polarised): 3.4 min on 16 vCPUs (Intel Xeon)."]}}